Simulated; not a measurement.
{"film": "Ni", "face": "Ni(111)", "precursor": "Ni(dmap)2", "co_reactants": ["H2O2"], "abbreviations": {"Hdmap": "1-dimethylamino-2-propanol, C5H13NO", "dmap": "1-dimethylamino-2-propoxide, C5H12NO"}, "about": "A calculated cycle of thermal atomic layer deposition (ALD), in growth on one face of the film itself, so it says nothing of nucleation on another material. Its values are calculated, and use a measurement only where they say so. The precursor and the process may never have been tried, and volatility wasn't calculated. * marks an adsorbed species, (g) a gas and (s) a solid. Formulas show which atoms are joined, and no multiple bonds.", "caveat": "In rev-vdW-DF2's tests of this slab with Cl, CO and an adatom, a finer k-mesh than the energies' moved an energy of adsorption by up to 0.01 eV (0.8%), a wider cell (where the site was the same) by 0.007 eV (0.4%), and more held layers by 0.01 eV (0.6%), where the percentages are of those energies' mean size. r²SCAN+rVV10 makes the clean slab a stronger magnet than rev-vdW-DF2 does (0.81 μB an atom against 0.65), and can stand apart on it: counted from CH₄ and H₂, it puts a C atom 0.48 eV higher, against at most 0.13 on the pure metals without spin.", "series": ["Thermal ALD on Ni(111) with H2O2, in which the metal's precursor changes", "Thermal ALD on Ni(111) from Ni(dmap)2, in which the co-reactant changes", "Thermal ALD from Ni(dmap)2 and H2O2, in which the film or its face changes"], "conditions": "Ni(dmap)2 at 10 Pa for 2 s, then H2O2 at 100 Pa for 10 s, each followed by 5 s in vacuum.", "method": {"slab": "The slab was cut from the crystal at rev-vdW-DF2's lattice (a = 3.497 Å), and is 6.1 Å thick, with its lowest 50% of atoms held. It's a magnet in rev-vdW-DF2, with up to 0.7 μB on an atom, and the learned potentials that proposed its structures take no spin.", "dft": "Plane-wave PAW DFT in our DFT code. Each adsorbed fragment and each step was calculated alone on a slab about 11 to 14 Å wide. Learned potentials proposed poses and paths, and rev-vdW-DF2 gave the structures and the adsorbates' harmonic vibrations. r²SCAN+rVV10, optB88-vdW and RPBE are single points on those. optB88-vdW is close kin to rev-vdW-DF2, so their agreement shows little. RPBE has no dispersion, and can leave a molecule unbound on those structures, which acts as a false barrier to its landing, so its kinetics means little for bulky precursors.", "network": "The steps were listed by rule: the loss of each ligand, the scissions of small fragments, chosen transfers of H and of ligands, and the ways to volatile products. A step outside that list may be faster. A metal complex or silane that any of our cycles doses is taken only in the pose in which it lands, even where a step makes it on the face. Some have a form that is lower by 0.2 to about 2 eV, so such a step can be far too slow. A larger ligand breaks down only by the one or two routes that a rough search with the learned potential PET-MAD found easiest, and takes H in one order. That choice matters: for one Ru precursor, adding other cycles' carbon fragments cut the growth 7 to 600 times, and the precursor's own deposition thousands of times.", "rates": "Harmonic transition-state theory, on the adsorbates' own modes less a saddle's lowest, with those under 50 cm⁻¹ raised to that, and ideal gases with their full entropy. There's no tunnelling, and equivalent paths count once. Diffusion and a molecule's landing in its adsorbed state are assumed to have no barrier. An atom joins or leaves a solid, with no barrier, as a bare adatom. On a flat face a lone one usually lies well above the solid, so the last ligand may leave more easily at a real step or island. A metal atom can also do so with one of the face's O, as at a kink, and in a further run with one halogen. Either can give etching, which may or may not be real. Where DFT's layers of a compound film's own elements, or of Al or Zn, gather into islands, atoms also pass straight between those and the solids, which can speed etching as well as growth, though a step's values are a lone adatom's. Other atoms first have to leave theirs.", "simulation": "Our own mean-field rate equations, with 15 sites a nm² and nothing fitted to measurements, ran from the clean face for up to 100 cycles. Residues can go on building up for thousands, so even a growth that isn't marked as still changing may later fall, or stop. By-products never return, one with a metal, Si or B but no C or H leaves no faster than its vapour pressure in that functional allows (where it isn't also a reactant, and the calculated solids and 100 Pa of O2 can make it up; RPBE's is often many powers of ten above the others', and can give false etching), and the face keeps its structure. In a cycle, residues stay on top and block the face, and a solid that their chemical potentials favour is only noted. The precursor was also run by itself, on the steps that all its cycles on this face share, and once more with its metal's carbides, nitrides, oxides and phosphides free to grow and one atomic layer of the film within reach. Any carbon of its own can also become graphite, with no barrier, in a third such run, and in no other. In those three its own O, and its N except on a nitride, are crowded as its other fragments are. No other solid has a surface of its own, so the model can miss the growth of an oxide that ends a real window. The cycles ended sooner only where they repeated exactly, or were very slow to integrate. Any others are marked as still changing if their deposit varied by over 5% plus 0.005 atoms a nm² in the last 30, unless they swing. A swing's mean can depend on the time steps. Bare foreign adatoms that are under 1e-20 a site name no solid, unless the face also holds islands of them, or bare carbon chains.", "crowding": "A fragment's binding weakens as in DFT's layers of it, or of one with the same two or more atoms other than H, and steeply beyond the densest, which a small cell can make too sharp for a large ligand. Any other, and NH3, is raised by the layer's spreading pressure times its van der Waals footprint, and if it's volatile by at most its binding. Any attraction in DFT's layers is left out, unless single atoms gather into islands. A gas with a calculated vapour pressure counts as volatile above 1e-4 Pa, a sharp switch that can itself start or stop the growth. Only this cycle's own layers lend their curves, so another cycle on this face may crowd the same fragment differently. A molecule that may lie on top of the layer takes almost no room, so one that evaporates slowly can pile up past a layer. A metal complex's saddle is raised as its reactants are, and any other by the mean of its two sides. There are no hydrogen bonds between unlike species, so NH3 and H2O are hindered too much. In 5678 of our rev-vdW-DF2 calculations of a fragment or a saddle in a layer of another, made after this rule was chosen, the mean rise was 0.52 eV, and 0.80 eV by this rule, whose mean error was 0.50 eV (77% of the rises' mean size). 40% of those layers were of O, CO, Cl or F, and 75% on pure metals. A full layer can jam, since a step's products need their whole size in it, which can give a false lack of growth. Growth can be very sensitive to those sizes: making one residue 7% smaller cut one cycle's a hundredfold, and giving fragments that differ only in H their own sizes, in place of one, moved some onsets by over 200 K, in several functionals alike. The model also assumes that H crowds only H, that bare metal atoms crowd only each other, that a co-reactant's own O, N, halogen, Si, B, Al or Zn species crowd only each other (but for O beside a halide or oxide precursor), and that all the rest crowd each other. In DFT's layers those groups do crowd each other. The assumption stands in for a real layer's defects and for reactions on top of it, so the groups' amounts can add up to more than a real face holds. One further run has a single group. Where a layer was calculated in two cells, and its lone fragment binds more strongly in the wider one than in the narrower, that gain is left out, as is any smaller repulsion."}, "checks_against_measurements": ["This model missed our pass mark against published processes (70% of each outcome right, and temperatures within 50 K, better than guessing their median and 75% in order). So did an earlier version, whose cases guided its changes. It ran at its own doses, on flat faces, and is fitted to no case, but wasn't built blind to any. Growth counted, self-limited or not, at any temperature that the paper tried, unless one foreign solid stayed favoured. The figures are rev-vdW-DF2's. Its new cases are too few for a pass. Of 6 processes that grew the metal, it grew it in 3, but all of those are just old cases with one more dose. In 6 that grew an oxide or a nitride, it grew no metal, but nothing else either. For 7 precursors, its temperatures of decomposition were a mean 219 K from the published ones (42% of the absolute temperature; +162 K with its sign), or 120 K (23%; +40 K) if their carbon can become graphite, against 85 K for guessing their median. Many of the published ones are only upper bounds, and one is disputed. On the old cases, which are no test of the changes, it grew the metal in 19 of the 24 that did (RPBE in 4, and rev-vdW-DF2 in 2 if every adsorbate crowds every other), and wrongly in 3 of the 11 that didn't. It was off by 78 K (16%; +58 K) in 18 lowest reported temperatures of growth, against 47 K for guessing, and by 267 K (50%; +255 K) in 8 of decomposition, or 126 K (24%; +37 K) with graphite, against 86 K. Temperatures outside 50 to 650 °C count as those ends, and without graphite 9 of the 15 precursors didn't decompose below 650 °C. Most of the processes that grew the metal burn the ligands of Ru, Rh or Ir, and none confirms the model's growth from a chloride, or of a silicide or an aluminide.", "The model also missed our pass mark on published processes for Co, Cu, Ni, Pt, W and four nitrides, with no silicide or aluminide among them. They were listed beforehand, but the model was then changed after runs on closely related cycles, and a few weren't calculated. In rev-vdW-DF2 it grew the metal in 13 of 15 that did (7 if every adsorbate crowds every other, and 4 in RPBE), though two of those were only a Cu precursor's own decomposition. The count stayed at 13 until more of nitrogen's steps were added, which made it 14, but that came after these results had been seen, so the gain is no test. It grew the metal in just 2 of 12 more that had been set aside as poorer tests. It grew a conducting nitride in 2 of 10 that did, and only from 450 °C. Of 28 that gave an oxide, another nitride or nothing, it wrongly grew the conductor in 11 (4 with that crowding), and nothing in 14. With O₂ or O₃ as the only co-reactant, all 12 processes of Co, Cu, Ni and W really gave oxides, but it gave the metal in 7. It was off by a mean 122 K (23% of the absolute temperature; +89 K with its sign) in 11 lowest reported temperatures of growth, most of all on the nitrides, against 79 K for guessing their median. In 11 temperatures of decomposition, many only bounds and none on Cu or Ni, it was off by 264 K (51%; +264 K), or 135 K (26%; +84 K) with graphite, against 66 K. Those figures count as 650 °C the 2 that didn't grow below that, and the 7 that didn't decompose (1 with graphite).", "Against the tabulated enthalpies of 26 whole reactions of 12 precursors (halides, carbonyls and RuO₄), for each molecule of precursor, the mean absolute error was 1.57 eV (47% of the mean size) in rev-vdW-DF2, 1.59 (47%) in r²SCAN+rVV10, 1.94 (57%) in optB88-vdW and 1.76 (52%) in RPBE. Every one was too far uphill in every method, so the methods' spread doesn't show this error. VASP repeated three of them in all but RPBE, and was a further 0.05 to 0.36 eV uphill (2% to 13% of the error). In rev-vdW-DF2, 93 differences between them of over 0.3 eV (5.1 on average) were 15% off, and 95% had the right sign. So rev-vdW-DF2 missed our pass mark (0.5 eV and 15%). For 3 that burn two precursors' ligands, the mean absolute error was 5.53 eV (8.9% of the mean size) in rev-vdW-DF2, 4.46 (7.1%) in r²SCAN+rVV10, 5.67 (9.1%) in optB88-vdW and 4.88 (7.8%) in RPBE. So rev-vdW-DF2 missed our pass mark (the same).", "Against 15 barriers of small molecules on Ru, Rh, Ir and NiAl, derived from measurements (three are those of functionals that match molecular beams, one of them RPBE), the mean absolute error was 0.41 eV (46% of the mean size) in rev-vdW-DF2, 0.50 (55%) in r²SCAN+rVV10, 0.35 (39%) in optB88-vdW and 0.16 (18%) in RPBE. On average rev-vdW-DF2 put the 7 from the gas 0.56 eV (77%) too low, the 5 splittings on the surface 0.29 eV (31%) too low and the 3 recombinations 0.28 eV (22%) too high. In rev-vdW-DF2, 29 differences between them of over 0.2 eV (0.87 on average) were 58% off, and 86% had the right sign. So rev-vdW-DF2 missed our pass mark (0.2 eV and 25%, with differences under 50% off and 85% right in sign). RPBE met it. Trends between faces are barely tested. No measured case had a halogen, a precursor or a large ligand, or was on Mo or a silicide.", "Against 9 binding energies of H, O and small molecules on Ru, Rh and Ir, derived from measurements, the mean absolute error was 0.33 eV (29% of the mean size) in rev-vdW-DF2, 0.49 (43%) in r²SCAN+rVV10, 0.33 (29%) in optB88-vdW and 0.29 (25%) in RPBE. In rev-vdW-DF2, all of them were too strong. RPBE's error is mostly that of NH₃ and two alkanes, which it binds too weakly or not at all. In rev-vdW-DF2, 7 differences between them of over 0.2 eV (0.61 on average) were 25% off, and 100% had the right sign. So rev-vdW-DF2 missed our pass mark (0.2 eV and 25%, with differences under 50% off and 85% right in sign). Trends between faces are barely tested. No measured case had a halogen, a precursor or a large ligand, or was on Mo or a compound."], "this_network": {"fragments": 90, "steps": {"with a saddle": 169, "with no saddle on their lowest proposed path": 3, "with an estimated top": 2, "dropped, since a fragment of theirs falls apart by itself": 2}, "layers": 17}, "how_steps_are_given": "Each functional's list is the reaction energy and the barrier (electronic, in eV), and log10 of the rate constant per second at 200, 300 and 400 °C. All are for the bare face, and count from reactants that lie apart, so crowding changes them. A rate is the constant times each reactant's coverage, and a landing's is for one site at its dose's pressure. The bonds and the prefactor are rev-vdW-DF2's, and the prefactor goes with the electronic barrier at 300 °C. The lists of fastest steps rank only scissions, chosen transfers and desorption, and not additions or most other reverse steps, which may be faster.", "cycle": {"simulation": "rev-vdW-DF2's at 250 °C", "outcome": "growth; the deposit rises steeply with a longer dose of Ni(dmap)2, to several layers", "its last cycle's balance for each Ni atom, to two figures, without traces but with side reactions, which an endless supply of gas can make huge": "Ni(dmap)2(g) + 1.1 H2O2(g) → Ni(s) + 1.8 CH3N(CH3)CH2C(CH3)O(g) + 0.63 CO2(g) + 0.16 HCN(g) + 1.8 H2(g) + H2O(g)", "route": "One closed route along that cycle's net flows, for one unit of Ni. Others run beside it, so its net reaction needn't be the balance. On balance this route takes up no H2O2.", "net": {"reaction": "Ni(dmap)2(g) → Ni(s) + 2 CH3N(CH3)CH2C(CH3)O(g) + H2(g)", "electronic energy, and free energy at 200, 300 and 400 °C with each gas at 1 bar, in eV": {"rev-vdW-DF2": [1.03, -1.21, -1.61, -2.01], "r²SCAN+rVV10": [1.39, -0.84, -1.24, -1.64], "optB88-vdW": [1.13, -1.11, -1.51, -1.9], "RPBE": [0.17, -2.07, -2.47, -2.86]}, "agreement": "The functionals agree on the sign at 300 °C, where they differ by up to 1.23 eV, or 72% of its mean size.", "by_other_methods": {"about": "Enthalpy at 298 K, partly from measurement. The gases and the solid's free atoms are in each method, in Gaussians, with rev-vdW-DF2's vibrations. The atoms condense by their elements' measured enthalpies of sublimation (CRC Handbook, 2000), and a compound forms from its elements in rev-vdW-DF2. It has no spin–orbit coupling, whose lowering of a heavy atom would put deposition further downhill. No rate or simulation uses it. Against the tabulated enthalpies of 12 reductions of gaseous halides and oxides by H₂, the mean absolute error was 0.46 eV (20% of the mean size) in ωB97M-V, 0.55 (23%) in ωB97M(2) and 0.35 (15%) in CCSD(T). So ωB97M-V missed our pass mark (0.5 eV and 15%). On the 26 reactions by which the slabs' methods were checked, the mean absolute error was 0.72 eV (21% of the mean size) in ωB97M-V, 0.85 (25%) in ωB97M(2) and 0.32 (9.4%) in CCSD(T). On the 3 that burn ligands, the mean absolute error was 1.68 eV (2.7% of the mean size) in ωB97M-V, 1.68 (2.7%) in ωB97M(2) and 0.32 (2.1%) in CCSD(T) (on the 1 that gave a value). No scored case had Rh or Ir. The double hybrid ωB97M(2) can break down on Ni and Co complexes: it gives 4.0 eV for Ni(CO)4 → Ni + 4 CO, over twice CCSD(T)'s 1.9. No scored case had Co.", "enthalpy_at_25_°C_eV": {"CCSD(T)": 1.46, "ωB97M-V": 0.66, "ωB97M(2)": 1.64}}}, "doses": [{"dose": "Ni(dmap)2", "sum": "Ni(dmap)2(g) → Ni(s) + 2 CH3N(CH3)CH2C(CH3)O(g) + H2(g)", "steps": [{"step": "Ni(dmap)2(g) → Ni(dmap)2*", "rev-vdW-DF2": [-2.28, 0.0, 3.7, 3.7, 3.6], "r²SCAN+rVV10": [-2.98, 0.0, 3.7, 3.7, 3.6], "optB88-vdW": [-2.53, 0.0, 3.7, 3.7, 3.6], "RPBE": [0.22, 0.22, -3.9, -3.4, -3.0]}, {"step": "Ni(dmap)2* → Ni(CH3N(CH3)CH2C(CH3)O)(dmap)* + H*", "rev-vdW-DF2": [-0.42, 0.79, 7.4, 8.6, 9.5], "r²SCAN+rVV10": [-0.34, 1.04, 4.7, 6.4, 7.7], "optB88-vdW": [-0.31, 0.86, 6.6, 8.0, 9.0], "RPBE": [0.09, 0.63, 9.1, 10.0, 10.7], "bonds_at_the_saddle": "C–H 1.68 Å", "log10_prefactor": 15.6}, {"step": "Ni(CH3N(CH3)CH2C(CH3)O)(dmap)* → Ni(dmap)* + CH3N(CH3)CH2C(CH3)O*", "note": "Its lowest proposed path had no saddle. Any further barrier is the height of a pose on that path over the lowest one.", "rev-vdW-DF2": [0.13, 0.61, 7.5, 8.7, 9.6], "r²SCAN+rVV10": [0.05, 0.53, 8.3, 9.4, 10.2], "optB88-vdW": [0.16, 0.57, 7.9, 9.0, 9.9], "RPBE": [-0.26, 0.49, 8.8, 9.8, 10.5], "log10_prefactor": 14.1}, {"step": "Ni(dmap)* → Ni* + dmap*", "note": "Its lowest proposed path had no saddle. Any further barrier is the height of a pose on that path over the lowest one.", "rev-vdW-DF2": [0.31, 6.1, 7.0, 7.7], "r²SCAN+rVV10": [0.21, 0.36, 8.0, 8.6, 9.0], "optB88-vdW": [0.31, 0.56, 5.9, 6.9, 7.6], "RPBE": [0.78, 1.17, -0.6, 1.5, 3.0], "log10_prefactor": 11.8}, {"step": "dmap* → CH3N(CH3)CH2C(CH3)O* + H*", "rev-vdW-DF2": [0.16, 0.87, 5.5, 6.9, 7.9], "r²SCAN+rVV10": [0.29, 1.0, 4.2, 5.8, 7.0], "optB88-vdW": [0.25, 0.97, 4.5, 6.1, 7.2], "RPBE": [0.39, 1.01, 4.1, 5.7, 6.8], "bonds_at_the_saddle": "C–H 1.50 Å", "log10_prefactor": 14.6}, {"step": "CH3N(CH3)CH2C(CH3)O* → CH3N(CH3)CH2C(CH3)O(g)", "times": "2", "rev-vdW-DF2": [1.6, 1.6, 3.7, 6.5, 8.5], "r²SCAN+rVV10": [2.11, 2.11, -1.7, 2.1, 4.8], "optB88-vdW": [1.68, 1.68, 2.9, 5.9, 7.9], "RPBE": [-0.38, 0.0, 13.0, 13.1, 13.1], "log10_prefactor": 20.6}, {"step": "2 H* → H2*, with no saddle by assumption", "note": "Many starts of H2* fell apart as they relaxed on the learned potential PET-MAD, so the simulation lets it split and rejoin with no saddle, beside any path that has one. DFT didn't test that.", "reaction_energy_eV": {"rev-vdW-DF2": 0.82, "r²SCAN+rVV10": 0.85, "optB88-vdW": 0.79, "RPBE": 0.76}}, {"step": "H2* → H2(g)", "rev-vdW-DF2": [0.26, 0.26, 11.8, 12.2, 12.4], "r²SCAN+rVV10": [0.35, 0.35, 10.9, 11.4, 11.7], "optB88-vdW": [0.2, 0.2, 12.5, 12.7, 12.9], "RPBE": [0.0, 0.0, 13.0, 13.1, 13.1], "log10_prefactor": 14.4}, {"step": "Ni* → Ni(s)", "reaction_energy_eV": {"rev-vdW-DF2": -1.17, "r²SCAN+rVV10": -1.26, "optB88-vdW": -1.11, "RPBE": -1.05}}]}]}, "competing_reactions": {"fastest_steps_of_each_reactant_and_ligand": {"Ni(dmap)2*": [{"step": "Ni(dmap)2* → Ni(CH3N(CH3)CH2C(CH3)O)(dmap)* + H*", "values": "as above"}, {"step": "Ni(dmap)2* → Ni(CH3N(CH2)CH2CH(CH3)O)(dmap)* + H*", "rev-vdW-DF2": [-0.37, 0.81, 5.6, 6.8, 7.7], "r²SCAN+rVV10": [-0.42, 0.89, 4.8, 6.2, 7.2], "optB88-vdW": [-0.21, 0.92, 4.5, 5.9, 6.9], "RPBE": [0.2, 1.14, 2.1, 4.0, 5.3], "bonds_at_the_saddle": "C–H 1.53 Å", "log10_prefactor": 14.0}, {"step": "Ni(dmap)2* + H* → Ni(dmap)* + Hdmap*", "note": "Its top is the highest of several saddles.", "rev-vdW-DF2": [0.39, 0.95, 4.1, 5.8, 7.0], "r²SCAN+rVV10": [0.66, 1.14, 2.0, 4.1, 5.5], "optB88-vdW": [0.41, 0.99, 3.7, 5.4, 6.7], "RPBE": [-0.14, 1.03, 3.2, 5.0, 6.3], "bonds_at_the_saddle": "Ni–O 1.96 Å, O–H 1.44 Å", "log10_prefactor": 14.1}, {"step": "Ni(dmap)2* → Ni(dmap)2(g)", "rev-vdW-DF2": [2.28, 2.28, -6.0, -1.9, 1.1], "r²SCAN+rVV10": [2.98, 2.98, -13.4, -7.9, -4.1], "optB88-vdW": [2.53, 2.53, -8.7, -4.0, -0.8], "RPBE": [-0.22, 0.0, 13.0, 13.1, 13.1], "log10_prefactor": 18.2}], "H2O2*": [{"step": "H2O2* → 2 OH*", "rev-vdW-DF2": [-3.62, 0.05, 12.5, 12.6, 12.7], "r²SCAN+rVV10": [-4.35, 0.05, 12.4, 12.5, 12.6], "optB88-vdW": [-3.63, 0.04, 12.6, 12.6, 12.7], "RPBE": [-3.12, 0.09, 12.1, 12.2, 12.4], "bonds_at_the_saddle": "O–O 1.54 Å", "log10_prefactor": 13.0}, {"step": "H2O2* → H2O2(g)", "rev-vdW-DF2": [0.56, 0.56, 9.8, 10.7, 11.3], "r²SCAN+rVV10": [0.72, 0.72, 8.1, 9.3, 10.1], "optB88-vdW": [0.6, 0.6, 9.4, 10.4, 11.0], "RPBE": [0.04, 0.04, 13.0, 13.1, 13.1], "log10_prefactor": 15.7}, {"step": "dmap* + H2O2* → Hdmap* + OH* + O*", "note": "Its lowest proposed path had no saddle. Any further barrier is the height of a pose on that path over the lowest one. In DFT further bonds parted beyond its top. No minimum was found for OOH*, whose pieces stand for it.", "rev-vdW-DF2": [-3.0, 0.24, 10.2, 10.7, 11.0], "r²SCAN+rVV10": [-3.15, 0.3, 9.5, 10.1, 10.5], "optB88-vdW": [-3.0, 0.21, 10.5, 10.9, 11.2], "RPBE": [-2.87, 0.39, 8.5, 9.3, 9.9], "log10_prefactor": 12.8}], "dmap*": [{"step": "dmap* + H2O2* → Hdmap* + OH* + O*", "values": "as above"}, {"step": "dmap* → CH3N(CH3)CH2C(CH3)O* + H*", "values": "as above"}, {"step": "dmap* → CH3N(CH2)CH2CH(CH3)O* + H*", "rev-vdW-DF2": [0.04, 0.88, 5.1, 6.4, 7.4], "r²SCAN+rVV10": [0.11, 0.9, 4.9, 6.3, 7.3], "optB88-vdW": [0.13, 0.99, 3.9, 5.5, 6.6], "RPBE": [0.28, 1.08, 2.9, 4.6, 5.9], "bonds_at_the_saddle": "C–H 1.53 Å", "log10_prefactor": 14.2}]}, "the_precursor_alone": {"about": "One dose and purge of the precursor on the clean face at 400 °C, in rev-vdW-DF2's simulation.", "gases_given_off_less_taken_up_per_nm2": {"CH3N(CH3)CH2C(CH3)O(g)": 92, "H2(g)": 63, "Ni(dmap)2(g)": -48, "HCN(g)": 3.1, "CO(g)": 2.8, "CO2(g)": 0.14, "C2H2(g)": 0.03}, "left_on_each_nm2": {"C2*": 4.7, "C*": 0.093}, "one_of_its_routes": "Ni(dmap)2(g) → Ni(s) + 2 CH3N(CH3)CH2C(CH3)O(g) + H2(g)", "steps": [{"step": "Ni(dmap)2(g) → Ni(dmap)2*", "values": "as above"}, {"step": "Ni(dmap)2* → Ni(CH3N(CH3)CH2C(CH3)O)(dmap)* + H*", "values": "as above"}, {"step": "Ni(CH3N(CH3)CH2C(CH3)O)(dmap)* → Ni(dmap)* + CH3N(CH3)CH2C(CH3)O*", "values": "as above"}, {"step": "Ni(dmap)* → Ni(CH3N(CH3)CH2C(CH3)O)* + H*", "rev-vdW-DF2": [0.11, 0.9, 5.8, 7.2, 8.2], "r²SCAN+rVV10": [0.34, 1.04, 4.4, 6.0, 7.2], "optB88-vdW": [0.17, 0.95, 5.3, 6.8, 7.8], "RPBE": [0.05, 0.99, 4.9, 6.4, 7.5], "bonds_at_the_saddle": "C–H 1.62 Å", "log10_prefactor": 15.1}, {"step": "Ni(CH3N(CH3)CH2C(CH3)O)* → Ni* + CH3N(CH3)CH2C(CH3)O*", "rev-vdW-DF2": [0.37, 0.68, 3.7, 4.9, 5.8], "r²SCAN+rVV10": [0.16, 0.35, 7.2, 7.8, 8.2], "optB88-vdW": [0.4, 0.71, 3.4, 4.7, 5.6], "RPBE": [1.12, 1.53, -5.4, -2.6, -0.6], "bonds_at_the_saddle": "Ni–O 2.56 Å", "log10_prefactor": 10.9}, {"step": "CH3N(CH3)CH2C(CH3)O* → CH3N(CH3)CH2C(CH3)O(g)", "times": "2", "values": "as above"}, {"step": "2 H* → H2*, with no saddle by assumption", "values": "as above"}, {"step": "H2* → H2(g)", "values": "as above"}, {"step": "Ni* → Ni(s)", "values": "as above"}]}, "by_thermodynamics": {"about": "Each reactant's most favourable overall reaction by itself or with the film, whatever its rate, among the calculated solids and this network's gases, by rev-vdW-DF2's free energy at 300 °C.", "Ni(dmap)2": {"reaction": "Ni(dmap)2(g) → Ni(s) + 3 C(s) + CO2(g) + N2(g) + 6 CH4(g)", "electronic energy, and free energy at 200, 300 and 400 °C with each gas at 1 bar, in eV": {"rev-vdW-DF2": [-3.19, -8.85, -9.89, -10.92], "r²SCAN+rVV10": [-3.03, -8.68, -9.73, -10.75], "optB88-vdW": [-3.25, -8.9, -9.94, -10.97], "RPBE": [-5.11, -10.76, -11.8, -12.83]}, "agreement": "The functionals agree on the sign at 300 °C, where they differ by up to 2.07 eV, or 20% of its mean size."}, "H2O2": {"reaction": "Ni(s) + H2O2(g) → NiO(s) + H2O(g)", "electronic energy, and free energy at 200, 300 and 400 °C with each gas at 1 bar, in eV": {"rev-vdW-DF2": [-2.51, -2.45, -2.43, -2.41], "r²SCAN+rVV10": [-3.66, -3.59, -3.57, -3.55], "optB88-vdW": [-2.71, -2.64, -2.62, -2.61], "RPBE": [-2.17, -2.1, -2.08, -2.07]}, "agreement": "The functionals agree on the sign at 300 °C, where they differ by up to 1.49 eV, or 56% of its mean size."}}, "decomposition_in_the_gas": {"method": "Single points in Gaussian bases in our DFT code, on PBE0-D3(BJ) structures, for the single steps that a search with the learned potential OrbMol-v2 found likeliest. Saddles have transition-state theory's rates, and bonds that break without one a ceiling, from rejoining at every collision. The rates are for 10 Pa of the vapour in 100 Pa of N2, and are forward ones alone, so less is lost where the products rejoin. Surfaces, chains and routes of several steps aren't counted, and can be far faster. Against 5 measured rates of silanes' and aluminium alkyls' eliminations at high pressure, the rates were off by a mean factor of 18.1 in ωB97M-V, 19.8 in PBE0-D3(BJ) and 86.0 in r²SCAN-D4. As free-energy barriers, in ωB97M-V, 8 differences between them of over 0.2 eV (0.68 on average) were 29% off, and 100% had the right sign. So ωB97M-V missed our pass mark (tenfold, with differences under 50% off and 85% right in sign). No transition metal's rate was checked, nor the slowing at low pressure. These rates aren't in the simulation.", "Ni(dmap)2": {"fastest_at_400_°C": "Ni(dmap)2 → NiH(dmap) + CH3N(CH3)CH2C(CH3)O", "doubts": ["Some of these results are doubtful; see the notes after them."], "log10 of the calculated channels' forward rate per second at 200, 300 and 400 °C": {"ωB97M-V": [-4.7, -1.4, 0.9], "PBE0-D3(BJ)": [-3.3, -0.3, 1.9], "r²SCAN-D4": [-3.3, 0.2, 2.5], "ωB97M(2)": [-8.7, -3.2, 0.1], "CCSD(T)": [-6.8, -1.6, 0.8]}, "notes_on_the_results": {"doubts": ["The total lacks Ni(dmap)2 → Ni(dmap)(CH3) + CH3N(CH3)CH2CHO, which has no rate but may be faster.", "The fastest channel, Ni(dmap)2 → NiH(dmap) + CH3N(CH3)CH2C(CH3)O, needs a change of spin, so its real rate may be lower by many powers of ten.", "ωB97M-V's energy of Ni(dmap)2 → NiH(dmap) + CH3N(CH3)CH2C(CH3)O is 44 kJ/mol below CCSD(T)'s 293 (both electronic), so the main value is unsure.", "The energy of Ni(dmap)2 → NiH(dmap) + CH3N(CH3)CH2C(CH3)O by ωB97M(2) lies 49 kJ/mol outside the other functionals' 243 to 262 (all electronic). Either side may be wrong."]}}, "H2O2": {"fastest_at_400_°C": "H2O2 → 2 OH", "doubts": ["The total lacks H2O2 → H2 + O2, which has no rate but may be faster."], "log10 of a ceiling on the calculated channels' forward rate per second at 200, 300 and 400 °C": {"ωB97M-V": [-11.9, -8.1, -5.5], "PBE0-D3(BJ)": [-11.1, -7.5, -4.9], "r²SCAN-D4": [-10.5, -7.0, -4.5], "ωB97M(2)": [-12.1, -8.3, -5.6], "CCSD(T)": [-11.5, -7.8, -5.2]}}}}, "simulated_growth": {"about": "Simulated every 25 °C. Growth is the metal's atoms a nm² in the last cycle, and counts from 0.15. It's unlimited, as in chemical vapour deposition, if it's over 30 or if a dose of the precursor by itself still deposits over a quarter as much after 200 to 1,900 s of it, on the shared steps, which lack any traps or routes that this cycle's add. That deposit may then still be changing, by tenfold or more. What one reactant deposits otherwise is named at about that share, and etching is a net loss of the metal. Such rates assume an endless supply of gas. Self-limited growth needn't be saturated, since the cycle may clear the residues that stop a reactant by itself. A window is where growth is self-limited, the metal's share of the deposit is within 9 at.% of the film's, the precursor doesn't go on depositing with its residues, and no foreign solid is named. One is named only if it's favoured at the end of every dose (in unlimited growth, of the precursor's), among the elements and the incomplete set of compounds, nearly all binary, that were calculated. The face also has to hold over one atom a nm² of each of its foreign elements, even if only in whole ligands, so a solid may be favoured within a window too. Of several, the one that gains most for each of its atoms is named, though another may be more stable. Wherever growth passed those tests as self-limited, up to five cycles were also run with the precursor's dose 100 times as long, and likewise with that of any co-reactant with Al or Zn. The precursor's part of a deposit is its metal, and that co-reactant's is all the rest. Unless that part was then under 4.5 atoms a nm², or under 7.5 times the usual growth, whole runs followed with the dose 10 and 100 times as long, and one that swings gives its mean. A rise from one length to the next is steep if each usual dose's length adds over 0.15 atoms a nm², and over a quarter of the usual growth. Growth doesn't count as self-limited where that part passes 45 atoms a nm² (80 for the precursor on a metal, with a co-reactant of Si or B, or with one of Al or Zn where the precursor alone deposits under 0.15) with or after a steep rise, even if it then levels off. Where the hundredfold dose gave under 45, but over 13.5 and over 22.5 times the usual growth, a dose 1,000 times as long was run too, which counts only if its own rise is steep. All those runs start from the clean face, which a longer dose can poison sooner, so a rise can be missed. The amounts are given up to 400 °C, and not for the further runs. All four functionals put every checked deposition from a halide, a carbonyl or RuO4 too far uphill, by about half of its enthalpy's mean size, so a lack of growth, or etching, may be false even where they agree.", "doubt": "With no Hubbard U, rev-vdW-DF2 forms NiO from its elements with a static energy of -1.50 eV, 40% less in size than r²SCAN+rVV10's -2.51, so it may miss an oxide. The precursor's carbon has no sink in the model's main runs, so any that stays shuts the face, and limits the growth by assumption. A lack of deposition by the precursor alone, or a window's upper end, is therefore no sign that it's stable. In the other limit, if its carbon can also become graphite with no barrier, which may be too easy, the precursor alone first goes on depositing at 150 °C in rev-vdW-DF2. Only bare C atoms and chains become graphite, so any other fragments can jam the face, and delay that by over 100 K.", "rev-vdW-DF2": {"outcomes": {"50 to 150 °C": "no growth of Ni, with solid C favoured", "175 °C": "no growth of Ni, with solid C favoured; the precursor by itself deposits more if its residues can form Ni3C (which is unstable to its elements at 300 °C, and so stands for an impure film)", "200 to 225 °C": "no growth of Ni, with solid NiO favoured; the precursor by itself deposits more if its residues can form Ni3C (which is unstable to its elements at 300 °C, and so stands for an impure film)", "250 °C": "growth; the deposit rises steeply with a longer dose of Ni(dmap)2, to several layers", "275 to 575 °C": "unlimited growth, with solid C favoured", "600 to 650 °C": "unlimited growth, with solid C favoured; the precursor by itself deposits more if its residues can form Ni3C (which is unstable to its elements at 300 °C, and so stands for an impure film)"}, "°C": [100, 150, 200, 250, 300, 350, 400], "Ni in a cycle": [0, 0, 0, 4.6, 42, 58, 70], "Ni from the precursor alone, with no sink for its carbon": [0, 0, 0, 0.0098, 0.024, 0.048, 0.12], "the same if its residues can form solids": [0, 0, 0.37, 0.51, 0.67, 0.75, 0.88], "Ni from the precursor alone, if its residues can form solids, and its carbon graphite, with no barrier": [0, 0.19, 0.34, 0.46, 0.6, 0.7, 0.84], "atoms a nm² in a cycle with longer doses of Ni(dmap)2": {"250 °C": {"times as long": [1, 10, 100], "Ni": [4.6, 44, 58]}}, "C left in broken ligands by its first dose": [11, 11, 11, 9.6, 7.8, 8.6, 9.5], "at_225_°C_where_the_cycles_give_no_growth": {"left_on_each_nm2": {"O*": 9.5, "NiO(dmap)*": 2.4}, "most_limiting_step": "Ni(dmap)* → Ni* + dmap*, in the dose and purge of H2O2. Its barrier on the bare face is 0.54 eV. Made ten times faster both ways, it raises the growth a few cycles later from 2.2e-06 to 1.3e-05, the most of 2 tried that pile up no residue. Over the last 20 of 200 more cycles the mean growth is 1.3e-05 with that haste, and 2.1e-06 without. It makes a bare adatom, which real growth may not need."}}, "r²SCAN+rVV10": {"outcomes": {"50 to 175 °C": "no growth of Ni, with solid C favoured", "200 to 250 °C": "self-limited growth, with solid C favoured", "275 to 650 °C": "self-limited growth"}, "°C": [100, 150, 200, 250, 300, 350, 400], "Ni in a cycle": [0, 0, 0.32, 2.3, 2.6, 3.1, 4.5], "Ni from the precursor alone, with no sink for its carbon": [0, 0, 0, 0, 0, 0, 0], "Ni from the precursor alone, if its residues can form solids, and its carbon graphite, with no barrier": [0.021, 0.028, 1.9, 11, 120, 1100, 7400], "C left in broken ligands by its first dose": [11, 12, 11, 9.3, 9.0, 9.1, 9.5], "at_175_°C_where_the_cycles_give_no_growth": {"left_on_each_nm2": {"O*": 9.2, "NiO(dmap)*": 2.1, "CN*": 0.87}, "most_limiting_step": "The face is still slowly filling with C and O, of which the doses remove less than they bring."}}, "optB88-vdW": {"outcomes": {"50 to 150 °C": "no growth of Ni, with solid C favoured", "175 to 250 °C": "no growth of Ni, with solid NiO favoured; the precursor by itself deposits more if its residues can form Ni3C (which is unstable to its elements at 300 °C, and so stands for an impure film)", "275 °C": "growth; the deposit rises steeply with a longer dose of Ni(dmap)2, to several layers; the precursor by itself deposits more if its residues can form Ni3C (which is unstable to its elements at 300 °C, and so stands for an impure film)", "300 to 650 °C": "unlimited growth, with solid C favoured"}, "°C": [100, 150, 200, 250, 300, 350, 400], "Ni in a cycle": [0, 0, 0, 0, 51, 70, 87], "Ni from the precursor alone, with no sink for its carbon": [0.024, 0, 0.021, 0.27, 0.66, 3.6, 12], "the same if its residues can form solids": [0.024, 0, 0.84, 2.0, 3.5, 4.1, 4.4], "Ni from the precursor alone, if its residues can form solids, and its carbon graphite, with no barrier": [0.024, 0.25, 0.8, 1.8, 2.9, 3.6, 4.0], "atoms a nm² in a cycle with longer doses of Ni(dmap)2": {"275 °C": {"times as long": [1, 10, 100], "Ni": [4.2, 65, 150]}}, "C left in broken ligands by its first dose": [11, 11, 11, 10, 7.4, 8.9, 9.4], "at_250_°C_where_the_cycles_give_no_growth": {"left_on_each_nm2": {"O*": 9.5, "NiO(dmap)*": 2.4}, "most_limiting_step": "The face is still slowly filling with C and O, of which the doses remove less than they bring."}}, "RPBE": {"outcomes": {"50 to 650 °C": "no growth of Ni"}, "°C": [100, 150, 200, 250, 300, 350, 400], "Ni in a cycle": [0, 0, 0, 0, 0, 0, 0], "Ni from the precursor alone, with no sink for its carbon": [0, 0, 0, 0, 0, 0, 0], "Ni from the precursor alone, if its residues can form solids, and its carbon graphite, with no barrier": [0, 0, 0, 0, 0, 0, 0], "C left in broken ligands by its first dose": [0, 0, 0, 0, 0, 0, 0], "at_400_°C_where_the_cycles_give_no_growth": {"left_on_each_nm2": {"O*": 5.5}, "most_limiting_step": "Ni(dmap)2* → Ni(CH3N(CH3)CH2C(CH3)O)(dmap)* + H*, in the dose and purge of Ni(dmap)2. Its barrier on the bare face is 0.63 eV. Made ten times faster both ways, it raises the growth a few cycles later from 0.0001 to 0.00099, the most of 16 tried that pile up no residue. Over the last 20 of 200 more cycles the mean growth is 0.00099 with that haste, and 0.0001 without."}}, "rev-vdW-DF2, if every adsorbate crowds every other": {"50 to 175 °C": "no growth of Ni, with solid C favoured", "200 to 400 °C": "no growth of Ni, with solid NiO favoured; the precursor by itself deposits more if its residues can form Ni3C (which is unstable to its elements at 300 °C, and so stands for an impure film)", "425 to 650 °C": "no growth of Ni; the precursor by itself deposits more if its residues can form Ni3C (which is unstable to its elements at 300 °C, and so stands for an impure film)"}}, "one_simulated_cycle": {"about": "Cycle 16 of rev-vdW-DF2's simulation at 250 °C, on each nm². Only the largest amounts are given.", "doses": [{"dose": "Ni(dmap)2", "gases_given_off_less_taken_up": {"CH3N(CH3)CH2C(CH3)O(g)": 8.4, "H2(g)": 7.2, "Ni(dmap)2(g)": -4.6, "CO2(g)": 1.6, "H2O(g)": 0.94, "HCN(g)": 0.73, "CO(g)": 0.035}, "left_after_its_purge": {"O*": 4.7, "CO*": 0.67, "CN*": 0.53, "C2*": 0.15, "CHC*": 0.12}}, {"dose": "H2O2", "gases_given_off_less_taken_up": {"H2O2(g)": -4.9, "H2O(g)": 3.7, "CO2(g)": 1.2, "H2(g)": 1.2}, "left_after_its_purge": {"O*": 8.9, "CN*": 0.52}}]}, "simulated_window_up_to_400_°C": {"rev-vdW-DF2": "none", "r²SCAN+rVV10": "275 to 400 °C", "optB88-vdW": "none", "RPBE": "none", "agreement": "The functionals disagree on whether there is one.", "rev-vdW-DF2, if every adsorbate crowds every other": "none", "what the precursor's own deposition leaves of each window if its carbon can also become graphite with no barrier": {"r²SCAN+rVV10": "none"}, "solids_within_a_cycle": "At 250 °C rev-vdW-DF2 favours solid C after Ni(dmap)2, by 0.86 eV an atom. The model keeps such atoms on top, for another dose to remove, so a real film may be less pure, or that solid.", "self-limited growth, without the window's other conditions": {"rev-vdW-DF2": "none", "r²SCAN+rVV10": "200 to 400 °C", "optB88-vdW": "none", "RPBE": "none"}}}